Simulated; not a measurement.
{"formula": "La2ZrIrP2O2", "space_group": "P-4m2", "property": "Bader charges", "method": {"name": "r²SCAN, with Bader's analysis of the density", "program": "our DFT code", "known_error": "In our tests on over 100 crystals, our DFT code's and VASP's mean charges of an element differed by 0.01 e in the median, and by about 0.3 e at most, in perchlorates, where our DFT code's match a calculation with all the electrons."}, "notes": ["A Bader charge is not an oxidation state: in a salt it's usually smaller, and in an alloy it also counts how the atoms share the space.", "Our own script averages the atoms' charges, and gives any maximum of the density on a bond between two like atoms of a non-metal or metalloid to those atoms.", "Electrons between the atoms, as in an electride, count as an atom's unless the density has a maximum there.", "The values leave out spin–orbit coupling."], "structure": {"cell": {"a": 4.077, "c": 9.044}, "sites": [["La", "2g", 0, 0.5, 0.3651], ["Zr", "1a", 0, 0, 0], ["Ir", "1b", 0.5, 0.5, 0], ["P", "2g", 0, 0.5, 0.8327], ["O", "1c", 0.5, 0.5, 0.5], ["O", "1d", 0, 0, 0.5]], "relaxed_in": "r²SCAN", "starting_structure": "a calculated one from the Open Quantum Materials Database"}, "values": {"mean_charges_e": {"La": 2.02, "Zr": 1.72, "Ir": -0.85, "P": -1.1, "O": -1.35}, "mean_basin_volumes_Å3": {"La": 19.6, "Zr": 13.2, "Ir": 23.5, "P": 23.9, "O": 13.3}}, "ground_state": {"method": "r²SCAN", "program": "our DFT code", "energy_above_hull_meV_per_atom": 96, "magnetic_order": "none"}, "run_times": {"this_property": ["Our DFT code, r²SCAN single point with Bader charges (8 atoms, 576 k-points): 25 s on 4 vCPUs (AMD EPYC)."]}}